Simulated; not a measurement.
{"formula": "MgSiO3", "space_group": "C2/c", "property": "point defect", "of": {"defect": "Si on Mg's site", "site": ["Mg", "4e", 0, 0.0976, 0.25]}, "method": {"name": "r²SCAN supercell at one k-point, searched from several starting structures in PBEsol, relaxed in VASP, given its energies by single points in our DFT code, corrected for its size, and set against HSE06's band edges", "program": "VASP 6.6.1 for the supercells' structures, with our DFT code for their energies, our DFT code for the band edges and the permittivity, and pydefect 0.10.1 for the correction", "known_error": "This sort of defect wasn't checked systematically, but donors' levels deeper than 0.1 eV were 0.4 eV from measured ones on average, and anion vacancies' 0.6 eV; formation energies were 0.5 eV off for Schottky and Frenkel pairs, nearly all in halides, and a like calculation of neutral oxygen vacancies was 0.8 eV off. All those tests but the oxygen vacancies' had VASP's energies for the supercells, and not our DFT code's. The cells weren't relaxed again in our DFT code, which would usually change the energies only slightly. A capture's relaxation and emission peak are more sensitive to that."}, "notes": ["Charges from +2 to 0 were calculated, in a supercell of 80 atoms whose images lie 10.1 Å apart. There, at one mean-value k-point, away from Γ, VASP relaxed twelve defect structures with PBEsol, and then, with r²SCAN, the best at each charge that the defect held. A relaxation stops, often at its first step in the second functional, once it is predicted to gain under 4 meV more in the first or 8 meV in the second, and that gain is counted. One that runs out of steps may have up to 50 meV left. The size correction (after Kumagai and Oba) uses a static permittivity of 6.0 to 7.0 by axis. Of two sites it is on the one that is lowest at a charge of +2, by 0.42 eV in PBEsol. Its other charges were started only there, and on another site its levels may differ.", "The remaining notes are on the crystal's structure and ground state.", "The gap in r²SCAN is typically 20 to 30% too narrow, by our tests."], "caution": "Some of these results are doubtful; see the notes after them.", "values": {"host_band_gap_eV": 6.58, "stable_charges": [2, 1, 0], "further_charges_may_be_stable": true, "transition_levels": [{"charges": "+2/+1", "above_valence_band_eV": 4.57, "below_conduction_band_eV": 2.02}, {"charges": "+1/0", "above_valence_band_eV": 4.67, "below_conduction_band_eV": 1.91}], "formation_energy_with_fermi_level_at_valence_band_top_eV": {"+2": -5.15, "+1": -0.58, "0": 4.09}, "formation_energy_with_fermi_level_in_mid_gap_eV": 1.43, "growth_for_these_energies": {"favours_the_defect": "most", "chemical_potentials_from_elements_at_0_K_eV": {"Si": 0.0, "Mg": -1.71}, "in_equilibrium_with": ["elemental Si", "solid SiO₂ from the Materials Project", "solid Mg₂SiO₄ from the Materials Project"]}, "opposite_growth": {"chemical_potentials_from_elements_at_0_K_eV": {"Si": -6.86, "Mg": -5.14}, "in_equilibrium_with": ["O₂ gas at 1000 K and 1 bar", "solid SiO₂ from the Materials Project", "solid Mg₂SiO₄ from the Materials Project"], "adds_to_formation_energy_eV": 3.43}, "unpaired_electrons": {"+2": 0, "+1": 1, "0": 0}, "capture_of_a_carrier": {"charge_before": 1, "captures": "hole", "zero_phonon_line_eV": 4.57, "relaxation_energy_eV": 2.42, "mean_phonon_energy_meV": 60, "huang_rhys_factor": 40.7, "classical_barrier_to_nonradiative_capture_eV": 0.47, "emission_peak_if_radiative_eV": 2.14, "emission_width_at_300_K_eV": 0.99}}, "structure": {"cell": {"a": 10.064, "b": 8.719, "c": 5.309, "beta": 112.5}, "sites": [["Mg", "4e", 0, 0.0976, 0.25], ["Mg", "4e", 0, 0.7378, 0.25], ["Si", "8f", 0.2081, 0.4097, 0.2039], ["O", "8f", 0.1183, 0.0931, 0.6647], ["O", "8f", 0.1222, 0.2521, 0.1579], ["O", "8f", 0.1513, 0.4709, 0.8827]], "relaxed_in": "r²SCAN", "starting_structure": "a calculated one from the Materials Project"}, "ground_state": {"method": "r²SCAN", "program": "our DFT code", "energy_above_hull_meV_per_atom": 7, "magnetic_order": "none"}, "notes_on_the_results": {"notes": ["Aligned by the mean electrostatic potential, HSE06's valence-band top lies 0.87 eV below r²SCAN's, and its conduction-band bottom 0.24 eV above r²SCAN's, whose gap is 5.47 eV with the supercell's settings. Unless it is said below, a deep level stays put while those edges move, so its depth changes by that edge's shift.", "The formation energies and levels are from single points in our DFT code with r²SCAN, at the same k-point, on the structures that VASP relaxed: the perfect cell's and the defect's at charges of +2, +1 and 0. The elements' energies are our DFT code's too, as the chemical potentials are. The structures, the spins, the orbitals that decide which states count and the relaxation that follows a capture are VASP's. So are r²SCAN's own gap and band edges above, and the energy by which the perfect crystal traps a carrier, which therefore compares only roughly with the energies here.", "At a charge of +2, it has 6 O at 1.78 to 1.93 Å, where Mg had 6 O at 2.01 to 2.19 Å. At a charge of +1, with one unpaired electron and 53% of the atoms' spin on one Si, it has 4 O at 1.70 to 1.97 Å, where Mg had 6 O at 2.01 to 2.19 Å (of which 2 O are now 2.67 to 2.70 Å away), and lies 0.3 Å off the site. At a charge of 0, it has 3 O at 1.80 to 2.05 Å, where Mg had 6 O at 2.01 to 2.19 Å (of which 3 O are now 2.29 to 2.86 Å away).", "At a charge of +1 the defect can capture a hole from the valence-band top, which frees 4.57 eV. The atoms then move, by 4.7 amu^½ Å in mass-weighted distance, and give 2.42 eV to phonons, so the emission peaks at 2.14 eV. Of that relaxation, 0.44 eV is the correction for the cell's size, mostly for the ions' polarisation beyond it. The motion and its forces are only those within the cell. By the forces that set off that motion, the phonons' mean energy is 60 meV, and so the Huang–Rhys factor is 41. That makes the band 0.90 eV wide at half its height in the cold, and 0.99 eV at 300 K. The two states' parabolas cross 0.47 eV up, which is the classical barrier to capture without light. Any error in HSE06's gap passes into these energies. Stiff modes rule the phonons' mean energy, so the Huang–Rhys factor is a lower bound. The hole is taken from its band's edge, though by this method it first traps itself in this crystal, by 0.91 eV, which would lower the zero-phonon line by as much. In our tests in GaN, this method's emission peaks were 0.15 to 0.9 eV too low.", "No run was made at a negative charge, since the search stops where PBEsol shows no level of the defect's own for more electrons, so such a state isn't ruled out.", "O₂ is taken as no richer than at 1000 K and 1 bar, and all else is at 0 K. With the Fermi level less than 2.58 eV above the valence-band top its energy is below zero, so it would form until it had pushed the Fermi level back.", "The charge +1 is stable by only 0.05 eV, which is within this method's error, so it may not be stable at all. Only the nearest neighbours are listed, so longer bonds may be left out. HSE06 often makes so wide a gap too narrow, by a few tenths of an eV or, in the widest, by over 2 eV, so levels may lie further from one edge or both than is given, and one just inside the true gap may be missed. The edges' error also passes into the formation energies of charged states, and of those with a shallow or localised carrier.", "The remaining notes are on the crystal's structure and ground state.", "The crystal lies 7 meV per atom above another structure of this formula, a measured one (COD 1548551) in space group P2_1/c."]}, "run_times": {"this_property": ["Our DFT code, r²SCAN single point, 5 runs: from 10 s (20 atoms, 45 k-points) to 40 s (80 atoms, 1 k-point, spin-polarised, charged cell) on 4 vCPUs, summing to 1.8 min.", "Our DFT code, HSE06 single point with band energies (20 atoms, 30 k-points, bands at 1 k-point): 41 s on 16 vCPUs (AMD EPYC).", "Our DFT code, r²SCAN single point with band energies (20 atoms, 100 k-points, bands at 4 k-points): 12 s on 4 vCPUs (AMD EPYC).", "Our DFT code, r²SCAN DFPT Γ-point phonons, permittivity and Born charges with their ground state (20 atoms, 45 k-points, further k-points of its own for the field's response): 2.0 min on 4 vCPUs (Intel Xeon Platinum 8488C).", "pydefect, finite-size charge corrections, 11 runs: 2 to 3 s each on 4 vCPUs (AMD EPYC), summing to 32 s.", "Its runs, timed or not, include those on the perfect crystal, and any on an element, but not those behind its hull of competing phases."]}}